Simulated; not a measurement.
{"formula": "LaTaO4", "space_group": "P2/c", "property": "electronic permittivity and Born charges", "method": {"name": "HSE06 perturbation theory, with the ions held, on the structure from r²SCAN", "program": "dft", "known_error": "In our tests of HSE06 on 19 crystals without moments, the electronic permittivity was typically 2% from the measured one, and at worst 35% too low."}, "notes": ["The indices and the reflectance, at normal incidence, hold well below the gap and above the vibrations, and the polarisability is by Clausius and Mossotti's relation. A single permittivity is a mean over directions, and the single index and the reflectance follow from the mean electronic permittivity. The principal indices are listed lowest first, and the birefringence is their spread.", "Tensors have x along a and y in the plane of a and b, and a Born tensor is that of the atom at its site's listed position, with a row for each direction of the field. An element's sites are numbered in the structure's order.", "The structure's stability wasn't tested in HSE06.", "The values leave out spin–orbit coupling.", "The remaining notes are on the crystal's structure and ground state.", "In a wide-gap oxide of Ti, V, Nb, Ta, Mo or W, the gap in r²SCAN is typically 0 to 15% below the measured edge of absorption, by our tests."], "structure": {"cell": {"a": 5.32, "b": 5.721, "c": 5.48, "beta": 96.62}, "sites": [["La", "2e", 0, 0.2339, 0.25], ["Ta", "2f", 0.5, 0.6817, 0.25], ["O", "4g", 0.2599, 0.102, 0.6156], ["O", "4g", 0.28, 0.4375, 0.9941]], "relaxed_in": "r²SCAN", "starting_structure": "a calculated one from the Alexandria database"}, "values": {"electronic_permittivity": 4.09, "refractive_index": 2.02, "principal_refractive_indices": [1.983, 1.988, 2.092], "birefringence": 0.109, "reflectance_below_the_gap": 0.114, "electronic_polarisability_Å3_per_formula_unit": 10.0, "electronic_permittivity_tensor": [[4.27, 0, 0.19], [0, 3.95, 0], [0.19, 0, 4.04]], "born_charges_e": [{"site": "La", "mean": 4.41, "tensor": [[4.77, 0, 0.22], [0, 4.1, 0], [0.21, 0, 4.36]]}, {"site": "Ta", "mean": 5.51, "tensor": [[5.84, 0, 0.43], [0, 5.33, 0], [0.57, 0, 5.36]]}, {"site": "O1", "mean": -2.5, "tensor": [[-2.68, -1.24, -0.95], [-1.23, -2.64, -0.25], [-1.04, -0.31, -2.18]]}, {"site": "O2", "mean": -2.46, "tensor": [[-2.63, 0, 0.62], [-0.04, -2.07, -0.51], [0.65, -0.49, -2.68]]}]}, "measured": ["Measured on LaTaO4 (monoclinic P21/c): electronic permittivity 4.63 (ceramic, 300 K, infrared reflectivity fit)."], "ground_state": {"method": "r²SCAN", "program": "dft", "energy_above_hull_meV_per_atom": 0, "magnetic_order": "none"}, "run_times": {"this_property": ["HSE06 single point (12 atoms, 3×3×3 k-mesh): 11 s on 16 vCPUs (AMD EPYC).", "HSE06 DFPT permittivity and Born charges with their ground state (12 atoms, 3×3×3 k-mesh, further k-points of its own for the field's response): 42 s on 16 vCPUs (AMD EPYC).", "Together these used 14 vCPU-minutes."]}}